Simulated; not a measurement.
{"formula": "La6Ni2Cu", "space_group": "Immm", "property": "relaxed structure and formation energy", "method": {"name": "r²SCAN", "program": "dft", "known_error": "On alloys and other crystals with few anions or none in our tests, it missed measured formation enthalpies by 0.05 eV per atom and volumes by 1.5% on average. Its competing phases and elements may have used any of our builds. Put on one zero, their energies agreed within 0.13 meV per atom in nine of ten, but about one magnetic run in fifty ended in another state."}, "notes": ["A learned potential took the relaxation's first steps, and DFT finished it. No distortion of lower symmetry was looked for, except any that an order of spins or orbitals brings, so the crystal may be unstable against one.", "The hull is built from a list of measured and predicted phases of these elements, in the same method. Most of those were relaxed by a learned potential and then loosely by DFT, which in a few left the potential's cell as it was.", "In our tests the cohesive energies of 22 transition metals missed by 0.4 eV per atom on average, and a compound carries its elements' errors in proportion.", "The states at the Fermi level are averaged over about 0.1 eV.", "A label such as La1 counts that element's sites, in the structure's order.", "The formation energy is relative to double hcp La, ferromagnetic fcc Ni and fcc Cu.", "Our list of phases has no other structure of this formula, so none was compared."], "values": {"formation_energy_eV_per_atom": -0.156, "energy_above_hull_meV_per_atom": 29, "cohesive_energy_eV_per_atom": 4.24, "band_gap_eV": 0.0, "states_at_fermi_level_per_eV_per_atom": 0.91, "unenhanced_sommerfeld_coefficient_mJ_per_K2_per_mol_of_atoms": 2.14, "density_g_per_cm3": 6.69, "volume_Å3_per_atom": 27.98, "magnetic_order": "none", "dimensions_of_bonding": 3, "is_polar": false, "nearest_neighbours_Å": {"La–Ni": 2.74, "La–Cu": 2.99}, "neighbours": {"La1": "2 Ni at 2.74 and 3.48 Å, 2 Cu at 2.99 and 3.70 Å and 8 La at 3.58 to 3.82 Å", "La2": "3 Ni (1 at 2.83 and 2 at 2.96 Å), 1 Cu at 3.26 Å and 10 La at 3.50 to 3.92 Å", "La3": "3 Ni (2 at 2.93 and 1 at 3.45 Å, the nearest two 58° apart), 2 Cu at 3.33 and 3.84 Å and 10 La at 3.52 to 3.92 Å", "Ni1 and Ni2": "8 La (6 at 2.74 to 2.96 and 2 at 3.45 to 3.48 Å) and 1 Ni at 2.78 to 2.86 Å", "Cu1": "12 La (4 at 3.26, 4 at 3.70 and 4 at 3.84 Å) [icosahedron]", "Cu2": "8 La (4 at 2.99 and 4 at 3.33 Å)"}, "shortest_distances_of_other_pairs_Å": {"Ni–Cu": 3.73}, "lowest_mixture_of_other_formulas": [{"formula": "La7Ni3", "space_group": "P6_3mc", "share_of_atoms": 0.741, "formation_energy_eV_per_atom": -0.2, "structure_is_from": "the Materials Project"}, {"formula": "LaCu", "space_group": "Pnma", "share_of_atoms": 0.148, "formation_energy_eV_per_atom": -0.162, "structure_is_from": "the Materials Project"}, {"formula": "La2Cu", "space_group": "Pnma", "share_of_atoms": 0.111, "formation_energy_eV_per_atom": -0.115, "structure_is_by_analogy": true}], "energy_above_that_mixture_meV_per_atom": 29}, "structure": {"cell": {"a": 9.362, "b": 10.254, "c": 10.492}, "sites": [["La", "8l", 0, 0.2993, 0.2071], ["La", "8m", 0.2066, 0, 0.1667], ["La", "8n", 0.3021, 0.3283, 0], ["Ni", "4g", 0, 0.1358, 0], ["Ni", "4i", 0, 0, 0.3637], ["Cu", "2b", 0, 0.5, 0.5], ["Cu", "2d", 0.5, 0, 0.5]], "relaxed_in": "r²SCAN", "before_relaxation": {"source": "a calculated one from the Alexandria database", "space_group": "Immm", "cell": {"a": 9.557, "b": 10.127, "c": 10.392}, "sites": [["La", "8l", 0, 0.3104, 0.2283], ["La", "8m", 0.1936, 0, 0.1695], ["La", "8n", 0.2897, 0.3271, 0], ["Ni", "4g", 0, 0.1505, 0], ["Ni", "4i", 0, 0, 0.3722], ["Cu", "2b", 0, 0.5, 0.5], ["Cu", "2d", 0.5, 0, 0.5]]}}, "notes_on_the_results": {"notes": ["No lower state came from starting with parallel or opposed spins."]}, "run_times": {"relaxation_and_ground_state": ["The learned potential PET-OMat, first guess at the structure, which DFT may not use (18 atoms): 9 s on 4 vCPUs (AMD EPYC).", "r²SCAN single point, 2 runs (18 atoms): 40 s (72 k-points, light settings) and 76 s (3×3×3 k-mesh, spin-polarised) on 4 vCPUs (Intel Xeon).", "r²SCAN single point, 19 runs (18 atoms): from 12 s to 98 s (both of those: 72 k-points, spin-polarised, light settings) on 16 vCPUs, summing to 15 min.", "r²SCAN relaxation (18 atoms, 96 k-points, 8 steps): 45 s on 16 vCPUs (Intel Xeon).", "r²SCAN single point with band energies (18 atoms, 96 k-points, bands at 107 k-points): 50 s on 16 vCPUs (Intel Xeon).", "Together these used 4.7 vCPU-hours."]}}